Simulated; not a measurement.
{"formula": "Nb5Se4", "space_group": "I4/m", "property": "vacancy", "of": {"defect": "Nb vacancy", "site": ["Nb", "8h", 0.3048, 0.3737, 0], "charge": 0}, "method": {"name": "r²SCAN supercell, relaxed in a fixed cell", "program": "dft", "known_error": "In 25 pure metals the vacancy's energy was 0.3 eV from the measured one on average and up to 1.1 eV off; no alloy or metallic compound was checked, and of magnetic compounds only two oxides, whose O vacancies were 0.3 and 0.9 eV too high."}, "notes": ["It is in a supercell of 54 atoms that repeats every 9.9 Å.", "In the compound the chemical potential of Nb is at most its element's, and wherever it is lower, the vacancy costs less by as much.", "An element's sites are numbered in the order in which the structure lists them."], "structure": {"cell": {"a": 9.942, "c": 3.45}, "sites": [["Nb", "2a", 0, 0, 0], ["Nb", "8h", 0.3048, 0.3737, 0], ["Se", "8h", 0.0589, 0.2809, 0]], "relaxed_in": "r²SCAN", "starting_structure": "a calculated one from the Materials Project"}, "values": {"formation_energy_with_its_atom_put_in_its_element_eV": 0.05, "the_same_with_no_atom_moved_eV": 0.48, "element_as": "bcc Nb (space group Im-3m)", "change_of_net_moment_muB": 0.0}, "ground_state": {"method": "r²SCAN", "program": "dft", "energy_above_hull_meV_per_atom": 12, "magnetic_order": "none"}, "notes_on_the_results": {"notes": ["Of the sites that DFT relaxed, the cheapest is Nb2.", "Relaxing moves the nearest atoms: 5 Se by 0.11 Å inwards on average; 2 Nb by 0.01 Å outwards on average.", "A learned potential (PET-OMat) gave DFT its first guess, and found no other low minimum by pushing the atoms around this vacancy. A further site was relaxed only with that potential, which puts Nb1 higher, though it can misrank them."]}, "run_times": {"this_property": ["The learned potential PET-OMat, relaxations of a supercell with a vacancy (53 atoms, 2 defect positions): 22 s on 16 vCPUs (AMD EPYC).", "r²SCAN relaxation in a fixed cell, 2 runs (3×3×3 k-mesh, 5 steps): 67 s (54 atoms) and 86 s (53 atoms) on 16 vCPUs (AMD EPYC).", "r²SCAN single point, 4 runs (53 atoms): from 41 s (3×3×3 k-mesh) to 2.4 min (128 k-points) on 16 vCPUs (AMD EPYC), summing to 6.8 min.", "r²SCAN single point, 2 runs (9 atoms): 4 s (162 k-points) and 27 s (768 k-points) on 4 vCPUs.", "Together these used 2.6 vCPU-hours.", "Its runs, timed or not, include those on the perfect crystal, but not any shared ones behind its element's energy."]}}